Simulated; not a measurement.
{"formula": "Na2SrSn3O8", "space_group": "R3m", "property": "spin–orbit splittings at the band edges", "method": {"name": "r²SCAN with spin–orbit coupling", "program": "dft", "known_error": "In our tests on 11 semiconductors with no atom heavier than tellurium, r²SCAN's split-off energies were typically 5% under the measured ones (in Carrier and Wei, arXiv:cond-mat/0403409), while its gaps are usually too narrow, and its spin splittings have had only one test against measurement (Sakano et al., arXiv:1205.3005)."}, "notes": ["The bands, and so the gap, were made self-consistent with spin–orbit coupling, with no atom moved.", "Coordinates of k are in the reciprocal axes of the conventional cell.", "The remaining notes are on the crystal's structure and ground state.", "The gap of an oxide of Zn, Cd, In or tetravalent Sn in r²SCAN is often half the real one."], "values": {"r²SCAN_gap_without_the_coupling_eV": 2.46, "r²SCAN_gap_with_the_coupling_eV": 2.47, "valence_top_at": "near k = (0.33, 0.33, 0.5)", "conduction_bottom_at": "Γ", "valence_spin_splitting_meV": 0, "conduction_spin_splitting_meV": 0, "conduction_spin_splitting_coefficient_α_eV_Å": "under 0.05"}, "structure": {"cell": {"a": 6.423, "c": 16.91}, "sites": [["Na", "3a", 0, 0, 0], ["Na", "3a", 0, 0, 0.3805], ["Sr", "3a", 0, 0, 0.6227], ["Sn", "9b", 0.1681, 0.8319, 0.832], ["O", "3a", 0, 0, 0.2352], ["O", "3a", 0, 0, 0.7659], ["O", "9b", 0.1498, 0.8502, 0.1024], ["O", "9b", 0.1877, 0.8123, 0.5628]], "relaxed_in": "r²SCAN", "starting_structure": "a calculated one from the Alexandria database"}, "ground_state": {"method": "r²SCAN", "program": "dft", "energy_above_hull_meV_per_atom": 80, "magnetic_order": "none"}, "notes_on_the_results": {"notes": ["Without the coupling, neither edge is a threefold level that lies clear of the other bands, so no split-off energy is given.", "Spins at the valence edge: the band's two branches lie within 1 meV of each other. The edge is a valley away from the k-points at which time reversal makes them meet, so it has no linear coefficient. Of such points the band comes nearest to the edge at the zone-boundary point k = (0, 0.5, 1), 71 meV lower, near which its branches part by 2αk, with α of 0.30 eV Å along [1 0 0] and next to nothing across it.", "Spins at the conduction edge: the band's two branches lie within 1 meV of each other. Near Γ they have no splitting that is linear in k, or one with a coefficient under 0.05 eV Å. The fit gives about 0.011, which is too small to be resolved here."]}, "run_times": {"this_property": ["r²SCAN+SOC single point with band energies (14 atoms, 4×4×4 k-mesh, with a search for the band edges over many further k-points): 27 s on 16 vCPUs (Intel Xeon)."]}}